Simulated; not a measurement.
{"formula": "Pd2HfIn", "space_group": "Fm-3m", "property": "surface energy and work function", "of": {"face": "(1 1 1)", "terminations": ["In, with Pd at 0.95 Å beneath it as cut", "Pd, with Hf at 0.95 Å beneath it as cut"]}, "method": {"name": "r²SCAN on a slab", "program": "dft", "known_error": "In our r²SCAN tests, work functions were 0.2 eV too low on average and up to 0.7 (37 faces of 16 crystals), and five elements' mean surface energies within 21% of measurement; compounds' are untested."}, "notes": ["The surface stress is rough: in our test on one face of a metal, it went from 0.8 to 1.9 N/m with the mesh and the thickness.", "The cut breaks 21.6 Pd–In (2.83 Å), 16.2 Hf–In (3.27 Å), 16.2 Pd–Pd (3.27 Å) and 10.8 Pd–Hf (2.83 Å) bonds per nm², for the two new faces together.", "The slab's two sides differ, so its energy and stress are their means, and any pair of numbers is in the order of the terminations.", "The slab is bare and stoichiometric. A learned potential (PET-OMat) chose its cut and starting positions, from which r²SCAN relaxed it, with its middle held. A reconstruction may have been missed, and no other thickness was tried.", "The values leave out spin–orbit coupling."], "structure": {"cell": {"a": 6.546}, "sites": [["Pd", "8c", 0.25, 0.25, 0.25], ["Hf", "4a", 0, 0, 0], ["In", "4b", 0.5, 0.5, 0.5]], "relaxed_in": "r²SCAN", "starting_structure": "a calculated one from the Materials Cloud three-dimensional crystals database, as copied in the data set Massive Atomic Diversity", "slab": {"atoms": 16, "thickness_A": 15.1, "surface_cell": {"a": 4.63, "b": 4.63, "gamma": 120.0}}}, "values": {"mean_surface_energy_J_per_m2": 1.66, "work_function_eV": [4.12, 4.33], "mean_tensile_surface_stress_averaged_over_directions_N_per_m": 1.3, "outer_atoms_move_out_from_slab_middle_A": [{"In": -0.09}, {"Pd": -0.27}]}, "ground_state": {"method": "r²SCAN", "program": "dft", "energy_above_hull_meV_per_atom": 0, "magnetic_order": "none"}, "notes_on_the_results": {"notes": ["Another cut of this face gives 1.6 J/m²."]}, "run_times": {"this_property": ["The learned potential PET-OMat, first guess at the structure, which DFT may not use (4 atoms): 9 s on 4 vCPUs (AMD EPYC).", "The learned potential PET-OMat, screening and relaxations of candidate slabs, 3 runs (at most 112 atoms): from 20 s (1 face) to 68 s (8 faces) on 16 vCPUs, summing to 2.2 min.", "r²SCAN relaxation in a fixed cell, 5 runs (cell with vacuum): from 15 s (16 atoms, 64 k-points, 5 steps) to 1.9 min (40 atoms, 36 k-points, 5 steps) on 16 vCPUs (AMD EPYC), summing to 5.2 min.", "r²SCAN single point, 5 runs: from 29 s (20 atoms, 144 k-points, cell with vacuum) to 98 s (40 atoms, 81 k-points, cell with vacuum) on 16 vCPUs (AMD EPYC), summing to 5.4 min.", "r²SCAN single point, 5 runs: from 44 s (4 atoms, 2,592 k-points) to 77 s (4 atoms, 3,132 k-points) on 4 vCPUs (AMD EPYC), summing to 5.0 min.", "Together these used 3.8 vCPU-hours.", "These runs were for 5 cuts of its faces together."]}}